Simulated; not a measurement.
{"formula": "K3Ba2NpO6", "space_group": "C2/m", "property": "Mössbauer parameters", "of": {"nucleus": "237Np"}, "method": {"name": "r²SCAN", "program": "dft", "known_error": "In our tests its isomer shifts missed 6 measured ones by 6 mm/s on average, of a range of 92."}, "notes": ["The parameters are for atoms at rest. They are calculated with harder PAW data than usual. Velocities are for the γ ray of 59.54 keV. They are calculated without the U, on the structure and in the magnetic order that r²SCAN+U gave. The coupling is eQVzz, for the ground level's tabulated quadrupole moment Q of +3886 mb (Stone, IAEA, INDC(NDS)-0833, 2021).", "The isomer shift is against NpAl₂, from the density at the nucleus by a straight line that is fitted to the measured shifts of 6 sites. So few sites, of which only one is in a metal, make the known error itself unsure. The one of Np(VI) was missed by 16 mm/s when it was left out of the fit. We haven't compared this nucleus's calculated couplings with measured ones.", "Spin–orbit coupling is left out, which can move the gradients at and beside Np. In our tests it moved some heavy elements' by next to nothing, and Bi's in Bi₂Se₃ by over half.", "The gradients are those of the magnetic state, whose order, uneven filling of the orbitals or slight distortion can give a site a gradient or an asymmetry that the structure's symmetry forbids.", "The remaining notes are on the crystal's structure and ground state.", "The ground state's moments on neptunium are the spins alone, without the orbital moments that spin–orbit coupling brings. The real moments on neptunium, and their order, may be quite different, or they may vanish.", "With spin–orbit coupling a gap in r²SCAN+U is usually too narrow, so it needn't be nearer the real one than the gap without.", "r²SCAN+U can choose the wrong magnetic order, or give one to a crystal that really has none."], "caution": "The crystal's structure or ground state is in some doubt; see the notes after the results.", "structure": {"cell": {"a": 6.577, "b": 11.386, "c": 6.539, "beta": 109.57}, "sites": [["K", "2a", 0, 0, 0], ["K", "4g", 0, 0.3417, 0], ["Ba", "4h", 0, 0.1672, 0.5], ["Np", "2d", 0, 0.5, 0.5], ["O", "4i", 0.2868, 0, 0.6924], ["O", "8j", 0.2048, 0.3627, 0.6982]], "relaxed_in": "r²SCAN+U (U = 1 eV on Np)", "starting_structure": "a calculated one from the Alexandria database"}, "values": {"sites": {"Np": {"isomer_shift_mm_per_s": -35, "quadrupole_coupling_mm_per_s": null}}}, "ground_state": {"method": "r²SCAN+U", "program": "dft", "energy_above_hull_meV_per_atom": 0, "magnetic_order": "ferromagnetic", "kind_of_order_is_decided_in_this_method": false}, "notes_on_the_results": {"notes": ["At Np the calculation gives a quadrupole coupling eQVzz of +24.82 mm/s, from Vzz = +12.7 at 75° to its shortest bond (to O) and η = 0.65, with Vzz in 10²¹ V/m².", "No quadrupole coupling is given as a value, since the f shell may be partly filled, and this calculation can't be relied on for which of its orbitals are filled.", "No hyperfine field is given, since at Np it usually comes mostly from the 5f electrons' orbital moment, which needs spin–orbit coupling.", "The remaining notes are on the crystal's structure and ground state.", "The magnetic order is undecided, since the lowest states are too close to rank with confidence.", "The gap depends on the order: in r²SCAN+U and on the same k-points, another state, with opposed spins and no net moment, has a gap that is 0.11 eV wider.", "The electrons with a U may settle in several states, and this is the lowest that a search found in this cell."]}, "run_times": {"this_property": ["r²SCAN single point (12 atoms, 36 k-points, spin-polarised): 42 s on 4 vCPUs (Intel Xeon).", "r²SCAN single point (12 atoms, 192 k-points, spin-polarised): 33 s on 16 vCPUs (Intel Xeon).", "r²SCAN single point with electric field gradients (12 atoms, 192 k-points, spin-polarised, 800 eV cutoff): 30 s on 16 vCPUs (AMD EPYC).", "Together these used 20 vCPU-minutes."]}}